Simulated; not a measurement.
{"formula": "Ni5Ga3", "space_group": "Cmmm", "property": "Bader charges", "method": {"name": "r²SCAN, with Bader's analysis of the density", "program": "our DFT code", "known_error": "In our tests on over 100 crystals, our DFT code's and VASP's mean charges of an element differed by 0.01 e in the median, and by about 0.3 e at most, in perchlorates, where our DFT code's match a calculation with all the electrons."}, "notes": ["Sites are numbered by element in the order of the structure's list, and are given only where an element's atoms differ by 0.05 e or more.", "A Bader charge is not an oxidation state: in a salt it's usually smaller, and in an alloy it also counts how the atoms share the space.", "Our own script averages the atoms' charges, and gives any maximum of the density on a bond between two like atoms of a non-metal or metalloid to those atoms.", "Electrons between the atoms, as in an electride, count as an atom's unless the density has a maximum there."], "structure": {"cell": {"a": 6.685, "b": 7.437, "c": 3.7}, "sites": [["Ni", "2a", 0, 0, 0], ["Ni", "4e", 0.25, 0.25, 0], ["Ni", "4h", 0.2749, 0, 0.5], ["Ga", "2b", 0.5, 0, 0], ["Ga", "4j", 0, 0.219, 0.5]], "relaxed_in": "r²SCAN", "starting_structure": "a measured one from the Crystallography Open Database"}, "values": {"mean_charges_e": {"Ni": -0.22, "Ga": 0.37}, "charges_of_unlike_sites_e": {"Ni1": -0.17, "Ni2": -0.23, "Ni3": -0.25, "Ga1": 0.32, "Ga2": 0.4}, "mean_basin_volumes_Å3": {"Ni": 11.5, "Ga": 11.4}}, "ground_state": {"method": "r²SCAN", "program": "our DFT code", "energy_above_hull_meV_per_atom": 0, "magnetic_order": "none"}, "run_times": {"this_property": ["Our DFT code, r²SCAN single point with Bader charges (8 atoms, 1,000 k-points): 25 s on 4 vCPUs (AMD EPYC)."]}}